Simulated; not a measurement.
{"formula": "Sr2FeAl3O8", "space_group": "P2_1", "property": "lattice thermal conductivity", "of": {"temperature_K": 300}, "method": {"name": "the phonons' Boltzmann equation with three-phonon, four-phonon and isotope scattering but none by spins, and wave-like tunnelling between branches, on forces from r²SCAN+U", "program": "The DFT code, phono3py 4.13 and FourPhonon 1.3, with our own scripts for the force constants", "known_error": "In our test of r²SCAN near 300 K on 44 crystals that are bonded in three dimensions, it lay typically 13% above single crystals' measured values and 50% above polycrystals', and one in ten was off by a factor of 2. None of those was a metal or a magnet, or held hydrogen."}, "notes": ["The crystal is taken as perfectly ordered, and any mixing of its elements on one kind of site, as in a solid solution, would usually lower the conductivity, and greatly if their masses differ widely.", "The conductivity is a mean over directions, for the perfect lattice as it is at 0 K, whether or not that survives to this temperature.", "The force constants were fitted to the forces in 142 randomly displaced supercells, with Born charges found by perturbation theory with PBEsol+U, on the crystal as relaxed in that, with a U of 3.5 eV on Fe.", "The forces are those of the antiferromagnetic state that was calculated, at 0 K. Heat that the spins carry is left out, and so is their scattering of phonons. That scattering would lower the lattice's part, above all where the spins are disordered. In our test at 300 K, MnF₂, MnO and MnTe, and NiO and Fe₂O₃ with a U, came out at 0.7 to 1.4 times their measured conductivities, but Cr₂O₃ at 3.4 times.", "The strongest bonds set the cubic forces' share, which says little of a loosely held atom.", "The carriers' medians are weighted by the heat that each mode carries, and that of the free path needn't be the product of the other two. These medians follow whichever modes still carry the heat, so more scattering can raise them.", "Branches are counted from the lowest at each wavevector.", "The phonons' mesh has 225 wavevectors, and a listed mode's share of the heat is that of all its equivalent wavevectors together. The modes nearest Γ also stand for the longer waves that the mesh misses, so their shares, and those of the lowest frequencies, depend on the mesh.", "Tunnelling between branches is in the conductivity, and is left out of the shares of the heat and of the medians.", "An element's sites are numbered in the order in which the structure lists them.", "The heat capacity and the diffusivity too are the vibrations' alone.", "Wavevectors q are in the reciprocal axes of the conventional cell.", "The remaining notes are on the crystal's structure and ground state.", "In our tests on oxides, the gap in r²SCAN with a U missed measured ones by 0.5 eV on average, and was about as often too wide as too narrow.", "r²SCAN+U can choose the wrong magnetic order, or give one to a crystal that really has none."], "caution": "The crystal's structure or ground state is in some doubt; see the notes after the results.", "structure": {"cell": {"a": 5.251, "b": 8.865, "c": 8.473, "beta": 93.91}, "sites": [["Sr", "2a", 0.194, 0, 0.0315], ["Sr", "2a", 0.2528, 0.0095, 0.4869], ["Fe", "2a", 0.2941, 0.3362, 0.8093], ["Al", "2a", 0.1934, 0.6746, 0.3257], ["Al", "2a", 0.2166, 0.6808, 0.7104], ["Al", "2a", 0.2759, 0.3485, 0.205], ["O", "2a", 0.0503, 0.8009, 0.8318], ["O", "2a", 0.0933, 0.4981, 0.7323], ["O", "2a", 0.0995, 0.1588, 0.7888], ["O", "2a", 0.1118, 0.7296, 0.5155], ["O", "2a", 0.3414, 0.4977, 0.3378], ["O", "2a", 0.365, 0.4044, 0.0172], ["O", "2a", 0.3834, 0.8247, 0.268], ["O", "2a", 0.4471, 0.1833, 0.2643]], "relaxed_in": "r²SCAN+U (U = 2.5 eV on Fe)", "starting_structure": "a calculated one from the Materials Project"}, "values": {"conductivity_W_per_m_K": 2.2, "conductivity_by_axis_W_per_m_K": {"a": 2.3, "b": 2.1, "c": 2.2}, "isotopically_pure_conductivity_W_per_m_K": 2.2, "conductivity_in_100_nm_grains_W_per_m_K": 1.7, "conductivity_by_axis_within_one_100_nm_grain_W_per_m_K": {"a": 1.8, "b": 1.6, "c": 1.8}, "frequency_below_which_heat_is_carried_in_100_nm_grains_cm-1": {"50%": 57, "90%": 285}, "percent_of_heat_by_the_lowest_three_branches_in_100_nm_grains": 63, "lattice_thermal_diffusivity_mm2_per_s": 1.0, "isochoric_heat_capacity_MJ_per_m3_K": 2.13, "heat_carriers": {"median_free_path_nm": 30, "median_speed_km_per_s": 2.9, "median_lifetime_ps": 9.5, "percent_of_heat_capacity_that_carries_half_the_heat": 0.39}, "frequency_below_which_heat_is_carried_cm-1": {"50%": 45, "90%": 228}, "percent_of_heat_by_frequency_cm-1": {"0 to 50": 54, "50 to 100": 25, "100 to 150": 5, "150 to 200": 4, "200 to 250": 3, "250 to 300": 3, "300 to 350": 1, "350 to 400": 1, "over 400": 4}, "percent_of_heat_by_branch": {"1": 25, "2": 30, "3": 18, "4": 3, "5": 1, "6": 1, "7 to 84": 21}, "modes_that_carry_the_most_heat": [{"branch": 3, "at": "q = (1/9, 0, 0)", "equivalent_wavevectors": 2, "frequency_cm-1": 45, "speed_km_per_s": 6.1, "lifetime_ps": 13, "percent_of_heat": 4.3}, {"branch": 2, "at": "q = (1/9, 0, 0)", "equivalent_wavevectors": 2, "frequency_cm-1": 26, "speed_km_per_s": 3.7, "lifetime_ps": 35, "percent_of_heat": 4.2}, {"branch": 1, "at": "q = (0, 1/5, 0)", "equivalent_wavevectors": 2, "frequency_cm-1": 24, "speed_km_per_s": 3.1, "lifetime_ps": 43, "percent_of_heat": 4.1}, {"branch": 2, "at": "q = (0, 0, 1/5)", "equivalent_wavevectors": 2, "frequency_cm-1": 30, "speed_km_per_s": 3.6, "lifetime_ps": 27, "percent_of_heat": 3.7}, {"branch": 1, "at": "q = (1/9, 0, 0)", "equivalent_wavevectors": 2, "frequency_cm-1": 22, "speed_km_per_s": 3.0, "lifetime_ps": 44, "percent_of_heat": 3.7}, {"branch": 3, "at": "q = (0, 1/5, 0)", "equivalent_wavevectors": 2, "frequency_cm-1": 45, "speed_km_per_s": 5.4, "lifetime_ps": 12, "percent_of_heat": 3.5}, {"branch": 2, "at": "q = (0, 1/5, 1/5)", "equivalent_wavevectors": 4, "frequency_cm-1": 38, "speed_km_per_s": 3.3, "lifetime_ps": 17, "percent_of_heat": 3.2}, {"branch": 1, "at": "q = (1/9, 1/5, 0)", "equivalent_wavevectors": 4, "frequency_cm-1": 31, "speed_km_per_s": 2.9, "lifetime_ps": 20, "percent_of_heat": 2.7}], "heat_capacity_weighted_anharmonic_linewidth_percent_of_frequency": 2.5, "cubic_forces_at_classical_thermal_displacements_percent_of_harmonic": 16, "four_phonon_percent_of_heat_carrying_phonons_scattering": 11, "tunnelling_percent_of_conductivity": 22}, "ground_state": {"method": "r²SCAN+U", "program": "dft", "energy_above_hull_meV_per_atom": 22, "magnetic_order": "antiferromagnetic", "kind_of_order_is_decided_in_this_method": false}, "notes_on_the_results": {"notes": ["The conductivity would be 11% higher without four-phonon scattering, and unchanged in the relaxation-time approximation.", "Our own correction for the longest sound waves, which phono3py's mesh samples poorly, gives 16% of the conductivity.", "The grains' walls are taken to scatter every phonon. The conductivity in grains includes 0.49 W/(m K) of tunnelling, which was calculated again with the walls' scattering added to the modes' widths. The values by axis within one grain include tunnelling.", "Tunnelling isn't calculated again for the mean values without four-phonon scattering and with one isotope of each element, but is held at 0.48 W/(m K).", "By the fitted force constants, the lowest optical mode at Γ is 69 cm⁻¹, with 55% of its kinetic energy on Sr (37% on Sr1 and 18% on Sr2) and 33% on O (11% on O1); and the lowest mode of the waves that double the cell, at q = (0, 0, 1/2), is 55 cm⁻¹, with 43% of its kinetic energy on Sr (36% on Sr1), 37% on O (14% on O6) and 14% on Al. A mode can be low because its atoms are heavy, so these shares needn't show which atom is held most loosely.", "A separate calculation of its harmonic spectrum, by frozen waves, found no imaginary mode at its own wavevectors.", "The remaining notes are on the crystal's structure and ground state.", "The magnetic order is undecided, since the lowest states are too close to rank with confidence.", "The gap depends on the order: in r²SCAN+U and on the same k-points, another state, with a net moment of 5.0 μB per formula unit, has a gap that is 0.11 eV narrower."]}, "run_times": {"this_property": ["Drawing of randomly displaced supercells: 7 s on 4 vCPUs (AMD EPYC).", "r²SCAN+U single point, 146 runs (spin-polarised): from 13 s (84 atoms, 3 k-points) to 59 s (140 atoms, 4 k-points) on 16 vCPUs (AMD EPYC), summing to 71 min.", "PBEsol+U single point, 2 runs (28 atoms, spin-polarised): 27 s (24 k-points) and 2.1 min (108 k-points) on 4 vCPUs (Intel Xeon 6975P-C).", "PBEsol+U relaxation (28 atoms, 24 k-points, spin-polarised, 5 steps): 87 s on 4 vCPUs (Intel Xeon Platinum 8375C).", "PBEsol+U single point with band energies (28 atoms, 108 k-points, bands at 101 k-points, spin-polarised): 3.5 min on 4 vCPUs (AMD EPYC 9R45).", "PBEsol+U single point with band energies (28 atoms, 108 k-points, bands at 69 k-points, spin-polarised): 72 s on 16 vCPUs (AMD EPYC).", "PBEsol+U DFPT permittivity and Born charges with their ground state (28 atoms, 45 k-points, further k-points of its own for the field's response, spin-polarised): 94 s on 16 vCPUs (AMD EPYC).", "phono3py and FourPhonon, phonon Boltzmann transport with three-phonon scattering and randomly sampled four-phonon processes, after a fit of force constants to given forces (28 atoms, 225 three-phonon q-points): 19 min on 32 vCPUs (AMD EPYC).", "Together these used 30 vCPU-hours."]}}